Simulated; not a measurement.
{"formula": "Ti3Se4", "space_group": "C2/m", "property": "phonon-limited electrical resistivity", "method": {"name": "An attempt at harmonic phonons and their coupling to each spin's electrons by linear response in PBEsol, without spin–orbit coupling", "program": "dft", "known_error": "It leaves out magnons and disorder of the spins, and in our tests it gave 0.24 to 0.79 times the measured resistivities of seven magnets that are ordered at 300 K, and Fe's current a polarisation of 21%, against 77% measured in a film (arXiv:2412.20531)."}, "notes": ["It's in PBEsol since the DFT code's linear response in r²SCAN doesn't take magnets.", "The remaining notes are on the crystal's structure and ground state.", "A real form can lie above another if it is made at high pressure or temperature. DFT can also misrank two forms, as r²SCAN puts rutile above anatase, and hcp Co above bcc.", "Without a U, r²SCAN can turn an insulating sulfide or selenide with moments into a metal, as r²SCAN did GaV₄S₈ in our tests, though most such metals had no gap in HSE06 either.", "r²SCAN can give a metal moments that are too large, or that the real one lacks, and can choose the wrong order."], "caution": "The crystal's structure or ground state is in some doubt; see the notes after the results.", "structure": {"cell": {"a": 13.638, "b": 3.614, "c": 6.459, "beta": 117.57}, "sites": [["Ti", "2a", 0, 0, 0], ["Ti", "4i", 0.2523, 0, 0.2944], ["Se", "4i", 0.1133, 0, 0.4523], ["Se", "4i", 0.3656, 0, 0.0292]], "relaxed_in": "r²SCAN", "starting_structure": "a calculated one from the Materials Project"}, "values": {"resistivity_300K_microohm_cm": null}, "ground_state": {"method": "r²SCAN", "program": "dft", "energy_above_hull_meV_per_atom": 10, "magnetic_order": "antiferromagnetic", "kind_of_order_is_decided_in_this_method": false}, "notes_on_the_results": {"notes": ["No value is given. PBEsol loses its moments, so the response would be of another state than the ground state's. Either state may be the real one.", "The remaining notes are on the crystal's structure and ground state.", "The crystal lies 10 meV per atom above another structure of this formula, one from the Materials Project in space group P6_3/m.", "The magnetic order is undecided, since the lowest states are too close to rank with confidence."]}, "run_times": {"this_property": ["PBEsol single point (14 atoms, 40 k-points, spin-polarised): 10 s on 4 vCPUs (AMD EPYC).", "PBEsol single point (14 atoms, 400 k-points, spin-polarised): 23 s on 16 vCPUs (AMD EPYC).", "PBEsol relaxation (14 atoms, 160 k-points, spin-polarised, 9 steps): 30 s on 16 vCPUs (AMD EPYC).", "Together these used 15 vCPU-minutes."]}}